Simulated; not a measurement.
{"formula": "KTaSiS5", "space_group": "P-1", "property": "relaxed structure and formation energy", "method": {"name": "r²SCAN", "program": "dft", "known_error": "On compounds other than oxides and halides in our tests, it missed measured formation enthalpies by 0.06 eV per atom and volumes by 1.6% on average. Its competing phases and elements may have used any of our builds. Put on one zero, their energies agreed within 0.13 meV per atom in nine of ten, but about one magnetic run in fifty ended in another state."}, "notes": ["A learned potential took the relaxation's first steps, and DFT finished it. No distortion of lower symmetry was looked for, except any that an order of spins or orbitals brings, so the crystal may be unstable against one.", "The values with spin–orbit coupling rest on a further run, with no atom moved. All the others leave it out.", "The hull is built from a list of measured and predicted phases of these elements, in the same method. Most of those were relaxed by a learned potential and then loosely by DFT, which in a few left the potential's cell as it was.", "In our tests the cohesive energies of 22 transition metals missed by 0.4 eV per atom on average, and a compound carries its elements' errors in proportion.", "A label such as S1 counts that element's sites, in the structure's order.", "The formation energy is relative to bcc K, bcc Ta, diamond Si and orthorhombic S₈.", "Our list of phases has no other structure of this formula, so none was compared.", "The gap in r²SCAN is typically 20 to 30% too narrow, by our tests."], "structure": {"cell": {"a": 6.957, "b": 7.034, "c": 8.919, "alpha": 69.5, "beta": 79.5, "gamma": 74.7}, "sites": [["K", "2i", 0.0803, 0.3628, 0.3107], ["Ta", "2i", 0.2603, 0.9725, 0.9946], ["Si", "2i", 0.485, 0.6975, 0.38], ["S", "2i", 0.0672, 0.7632, 0.9714], ["S", "2i", 0.2082, 0.8759, 0.2973], ["S", "2i", 0.2704, 0.1566, 0.6979], ["S", "2i", 0.4304, 0.2484, 0.0063], ["S", "2i", 0.4465, 0.6114, 0.6395]], "relaxed_in": "r²SCAN", "before_relaxation": {"source": "a guess, made by putting other elements into another crystal's structure, and relaxing or resizing it with learned potentials", "space_group": "P-1", "cell": {"a": 6.96, "b": 7.136, "c": 8.969, "alpha": 68.81, "beta": 79.06, "gamma": 73.48}, "sites": [["K", "2i", 0.0813, 0.3619, 0.3066], ["Ta", "2i", 0.2612, 0.9707, 0.9939], ["Si", "2i", 0.4852, 0.6963, 0.3772], ["S", "2i", 0.0733, 0.7664, 0.9691], ["S", "2i", 0.2063, 0.8822, 0.2954], ["S", "2i", 0.2662, 0.167, 0.6999], ["S", "2i", 0.4263, 0.2478, 0.0046], ["S", "2i", 0.4476, 0.6123, 0.6367]]}}, "values": {"formation_energy_eV_per_atom": -1.131, "energy_above_hull_meV_per_atom": 0, "cohesive_energy_eV_per_atom": 4.66, "band_gap_eV": 1.16, "gap_is_direct": false, "least_direct_gap_eV": 1.17, "density_g_per_cm3": 3.46, "volume_Å3_per_atom": 24.52, "magnetic_order": "none", "formation_energy_with_spin_orbit_eV_per_atom": -1.13, "band_gap_with_spin_orbit_eV": 1.16, "least_direct_gap_with_spin_orbit_eV": 1.16, "dimensions_of_bonding": 3, "is_polar": false, "nearest_neighbours_Å": {"Si–S": 2.1, "Ta–S": 2.3, "K–S": 3.33}, "neighbours": {"K": "10 S at 3.33 to 3.90 Å [1 more S at 4.61 Å]", "Ta": "6 S at 2.30 to 2.58 Å [TaS₆ octahedron, uneven bonds, angles 80 to 99°]", "Si": "4 S (2 at 2.10 and 2 at 2.16 Å) [SiS₄ tetrahedron, angles 98 to 117°]", "S1": "2 Ta at 2.32 and 2.58 Å (92° apart) and 2 K at 3.33 and 3.34 Å", "S2": "1 Si at 2.10 Å, 1 Ta at 2.52 Å (Si–S–Ta 106°) and 3 K (1 at 3.34, 1 at 3.77 and 1 at 3.90 Å)", "S3": "1 Si at 2.10 Å, 1 Ta at 2.50 Å (Si–S–Ta 110°) and 2 K at 3.59 Å", "S4": "2 Ta at 2.30 and 2.56 Å (91° apart) and 1 K at 3.47 Å", "S5": "2 Si at 2.16 Å (82° apart) and 2 K at 3.46 and 3.57 Å"}, "shortest_distances_of_other_pairs_Å": {"Si–Si": 2.84, "Ta–Ta": 3.48, "Ta–Si": 3.7}, "lowest_mixture_of_other_formulas": [{"formula": "K2Si2S5", "space_group": "C2/c", "share_of_atoms": 0.482, "formation_energy_eV_per_atom": -1.166, "structure_is_from": "OQMD"}, {"formula": "TaS3", "space_group": "C2/m", "share_of_atoms": 0.286, "formation_energy_eV_per_atom": -0.946}, {"formula": "KTa3S6", "space_group": "P-62m", "share_of_atoms": 0.179, "formation_energy_eV_per_atom": -1.38, "structure_is_from": "our own calculations"}, {"formula": "SiS2", "space_group": "Ibam", "share_of_atoms": 0.054, "formation_energy_eV_per_atom": -0.759, "structure_is_from": "the Materials Project"}], "energy_above_that_mixture_meV_per_atom": -12}, "notes_on_the_results": {"notes": ["Through its 6 S, Ta shares edges with 2 Ta, and corners with 2 Si. Through its 4 S, Si shares an edge with 1 Si, and corners with 2 Ta. That count leaves out K.", "The relaxed crystal is itself among the listed phases, one built by analogy with a form of CsTaSiS₅.", "No moments survive from a start with parallel spins.", "The band gap is indirect, from a point near k = (0.41, 0.18, 0.39) to Γ. The least direct gap lies at Γ. Here k is in the reciprocal axes of the conventional cell."]}, "run_times": {"relaxation_and_ground_state": ["The learned potential PET-MAD, first guess at the structure, which DFT may not use (16 atoms): 12 s on 4 vCPUs (AMD EPYC).", "r²SCAN single point, 2 runs (16 atoms): 7 s (120 k-points) and 10 s (24 k-points, spin-polarised) on 16 vCPUs.", "r²SCAN single point (16 atoms, 18 k-points): 8 s on 4 vCPUs (Intel Xeon).", "r²SCAN relaxation (16 atoms, 24 k-points, 8 steps): 12 s on 16 vCPUs (Intel Xeon).", "r²SCAN single point with band energies, 2 runs (16 atoms, 24 k-points): 4 s (bands at 23 k-points) and 18 s (bands at 104 k-points) on 16 vCPUs.", "r²SCAN single point with band energies (16 atoms, 24 k-points, bands at 15 k-points): 15 s on 4 vCPUs (Intel Xeon).", "r²SCAN+SOC single point with band energies (16 atoms, 18 k-points, bands at 12 k-points): 9 s on 16 vCPUs (Intel Xeon).", "Together these used 18 vCPU-minutes."]}}